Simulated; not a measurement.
{"formula": "BaSr2Po3", "space_group": "P-3m1", "property": "orbital make-up of the electronic states", "method": {"name": "r²SCAN+rVV10, with Löwdin's projections of the states", "program": "our DFT code", "known_error": "In our tests on 61 crystals, our DFT code and VASP agreed within 0.05 eV on a centre and 1 point on a share nine times in ten, but another choice of orbitals often changes a share by 10 to 60% of itself, and typically moves a centre by 0.1 eV, or by 0.3 for an early metal's d and 0.7 for a metal's p."}, "notes": ["Our DFT code projects the states on free atoms' orbitals, made orthogonal by Löwdin's method, and our own script averages over energy, so counts and shares are approximate.", "A shell's centre is the mean energy of the middle 80% of its filled states, over all its element's atoms, and its marks are the means around their 10% and 90% points. Its count includes its share of the bonds, so a formally empty shell has one too.", "Energies are from the valence-band top, and states are counted down to −17 eV. A shell may have gaps between its marks, so its centre is a mean and needn't be a level. Weight in a distant band can pull a mark far out, and the centre too.", "The shares of the highest filled and the lowest empty state are means over any states that are degenerate with them. Those within 0.3 eV can differ, since a flatter band nearby can outweigh that state.", "The rest of the states lies in shells that aren't named, such as most elements' outer s, or in no orbital, as between the atoms. Most metals' empty p shells aren't projected on, so their neighbours' counts and shares take in part of that weight.", "The empty d shells of Ba and Sr are projected on for the shares, and not for the counts.", "The d shells of Ba and Sr are wide enough to take in part of the neighbours' states, so their weight in the filled states can be too high.", "These states are calculated without spin–orbit coupling, which would split Ba 5p and Po 6p.", "The remaining notes are on the crystal's structure and ground state.", "Nearly all the compounds of Po from which the hull is built are copies of like elements' compounds, so a missing competing phase is likelier than usual.", "Without spin–orbit coupling, the gap in r²SCAN+rVV10 of a compound of Pb, Bi or Po can be far wider than the real one, as it is in PbTe and Bi₂Te₃.", "With spin–orbit coupling a gap in r²SCAN+rVV10 is usually too narrow, so it needn't be nearer the real one than the gap without."], "values": {"filled_shells": {"Ba 5p": {"electrons_per_atom": 6.0, "centre_eV": -13.05, "lower_mark_eV": -13.3, "upper_mark_eV": -12.3}, "Po 6p": {"electrons_per_atom": 5.4, "centre_eV": -1.28, "lower_mark_eV": -2.2, "upper_mark_eV": -0.6}}, "shares_within_0.3_eV_of_the_valence_band_top_percent": {"Po 6p": 92, "Sr 4d": 4, "Ba 5d": 3, "the rest": 2}, "shares_within_0.3_eV_of_the_conduction_band_bottom_percent": {"Sr 4d": 48, "Ba 5d": 47, "Po 6p": 3, "the rest": 3}, "shares_of_the_highest_filled_state_percent": {"Po 6p": 98, "the rest": 2}, "shares_of_the_lowest_empty_state_percent": {"Sr 4d": 51, "Ba 5d": 46, "the rest": 2}}, "structure": {"cell": {"a": 4.895, "c": 11.999}, "sites": [["Ba", "1a", 0, 0, 0], ["Sr", "2d", "1/3", "2/3", 0.3386], ["Po", "1b", 0, 0, 0.5], ["Po", "2d", "1/3", "2/3", 0.8222]], "relaxed_in": "r²SCAN+rVV10", "starting_structure": "a guess, made by putting other elements into another crystal's structure, with its cell estimated from like compounds, by learned potentials and a fit to DFT's volumes"}, "ground_state": {"method": "r²SCAN+rVV10", "program": "our DFT code", "energy_above_hull_meV_per_atom": 5, "magnetic_order": "none"}, "notes_on_the_results": {"notes": ["The highest energy at which Ba 5p holds most of the states is −12.88 eV, and the next band begins 0.85 eV above that."]}, "run_times": {"this_property": ["Our DFT code, r²SCAN+rVV10 single point with density of states, 2 runs (6 atoms, 108 k-points, 845-point k-mesh for the density of states): 14 to 20 s each on 16 vCPUs (Intel Xeon).", "Of these, the runs added for the analysis of the shells (methods run: r²SCAN+rVV10) used 3.7 vCPU-minutes.", "Of these, the runs added for the analysis of the band edges (methods run: r²SCAN+rVV10) used 5.3 vCPU-minutes.", "A calculation may also rest on runs that weren't added for it."]}}